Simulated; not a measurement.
{"formula": "RbKThBr6", "space_group": "P-31c", "property": "effective masses", "method": {"name": "r²SCAN+rVV10 without spin–orbit coupling or phonons, as the bare bands' conductivity masses, averaged over each edge's carriers at 300 K", "program": "The DFT code and BoltzTraP2 26.3.1"}, "notes": ["A carrier's mass is the harmonic mean over directions.", "The distance to the next band is the least at one k-point, among the states within 0.1 eV of the edge.", "A density-of-states mass gives the effective density of states at 300 K, and can lie under the conductivity mass where a band isn't parabolic.", "Values are capped at 50 mₑ. A heavier mass is only rough, and the interpolation's noise can make it far too light.", "In reality an actinide's 5f bands are much changed by spin–orbit coupling and by correlation, which are left out, so the figures for any edge that is made of them are only a rough guide.", "Coordinates of k are in the reciprocal axes of the conventional cell.", "The remaining notes are on the crystal's structure and ground state.", "The gap of a halide in r²SCAN+rVV10 is typically 25 to 35% too narrow, by our tests.", "With spin–orbit coupling a gap in r²SCAN+rVV10 is usually too narrow, so it needn't be nearer the real one than the gap without."], "caution": "Some of these results are doubtful; see the notes after them.", "values": {"electron_mass_mₑ": "over 50", "electron_masses_by_direction_mₑ": {"in the ab plane": "over 50", "along c": "over 50"}, "electron_density_of_states_mass_mₑ": 31, "effective_density_of_conduction_states_at_300_K_per_cm3": 4.3e+21, "conduction_bottom_at": "M", "distance_to_the_next_conduction_band_eV": 0.0, "hole_mass_mₑ": 6.4, "hole_masses_by_direction_mₑ": {"in the ab plane": 13, "along c": 3.1}, "hole_density_of_states_mass_mₑ": 10, "effective_density_of_valence_states_at_300_K_per_cm3": 8.4e+20, "valence_top_at": "near k = (0.67, −0.33, 0.33)", "distance_to_the_next_valence_band_eV": 0.0}, "structure": {"cell": {"a": 8.076, "c": 13.134}, "sites": [["Rb", "2b", 0, 0, 0], ["K", "2c", "1/3", "2/3", 0.25], ["Th", "2d", "2/3", "1/3", 0.25], ["Br", "12i", 0.0385, 0.384, 0.6261]], "relaxed_in": "r²SCAN+rVV10", "starting_structure": "a calculated one from the Alexandria database"}, "ground_state": {"method": "r²SCAN+rVV10", "program": "dft", "energy_above_hull_meV_per_atom": 46, "magnetic_order": "none"}, "notes_on_the_results": {"notes": ["The conduction band comes within 0.02 eV of its bottom at a point near k = (0.67, −0.33, 0.33) too.", "Electrons, whose edge lies at M: 480 mₑ in the ab plane and 790 along c, with a harmonic mean of 550. Their band comes within 0.02 eV of that edge at a point near k = (0.67, −0.33, 0.33), where the gap counts as direct. Their density-of-states mass, with all bands and valleys, is 30.7 mₑ. At the edge's own wavevector, the next band lies 0.01 eV higher. Among the states within 0.1 eV of the edge, that vertical distance falls to zero.", "HSE06 puts a band edge in another valley, so the masses may differ from these.", "With spin–orbit coupling the conduction bottom is at Γ, so the electrons' masses may differ from these."], "on_the_method": {"known_error": "We have no test on bands as narrow as its electrons' and holes', whose masses depend strongly on the functional, and whose real carriers often hop as small polarons."}}, "run_times": {"this_property": ["r²SCAN+rVV10 single point with band energies, 6 runs (18 atoms, 18 k-points): from 9 s (bands at 16 k-points) to 68 s (bands at 320 k-points) on 16 vCPUs, summing to 3.0 min.", "r²SCAN+rVV10 single point with band energies (18 atoms, 18 k-points, bands at 1 k-point): 17 s on 4 vCPUs (Intel Xeon).", "BoltzTraP2, band interpolation and Boltzmann transport (18 atoms, 25 bands, 372 irreducible k-points): 9 s on 4 vCPUs (AMD EPYC).", "Together these used 49 vCPU-minutes."]}}